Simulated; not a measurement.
{"formula": "SrPdPtGe2", "space_group": "I-4m2", "property": "electric field gradients and quadrupole couplings", "method": {"name": "r²SCAN", "program": "our DFT code", "known_error": "These runs use's own PAW data, which differ from the ground state's."}, "notes": ["The gradients are for atoms at rest. Vzz is the tensor's principal value of largest size. A coupling is the size of eQVzz/h, for the isotope's tabulated quadrupole moment Q (Stone, IAEA, INDC(NDS)-0833, 2021).", "Spin–orbit coupling is left out, which can move the gradients at and beside Pt. In our tests it moved some heavy elements' by next to nothing, and Bi's in Bi₂Se₃ by over half.", "We haven't compared a gradient at Pt with measurement, so the known error doesn't cover it."], "caution": "Some of these results are doubtful; see the notes after them.", "structure": {"cell": {"a": 4.4, "c": 10.325}, "sites": [["Sr", "2a", 0, 0, 0], ["Pd", "2c", 0, 0.5, 0.25], ["Pt", "2d", 0, 0.5, 0.75], ["Ge", "4e", 0, 0, 0.3692]], "relaxed_in": "r²SCAN", "starting_structure": "a calculated one from the Alexandria database"}, "values": {"sites": {"Sr": {"Vzz_1e21_V_per_m2": -2.6, "asymmetry": 0.0, "isotope": "87Sr", "quadrupole_coupling_size_MHz": 19.2, "highest_NQR_line_MHz": 3.19}, "Pd": {"Vzz_1e21_V_per_m2": 3.2, "asymmetry": 0.0, "isotope": "105Pd", "quadrupole_coupling_size_MHz": 51.0, "highest_NQR_line_MHz": 15.3}, "Pt": {"Vzz_1e21_V_per_m2": 1.77, "asymmetry": 0.0, "Vzz_axis": "along c"}, "Ge": {"Vzz_1e21_V_per_m2": 6.22, "asymmetry": 0.21, "isotope": "73Ge", "quadrupole_coupling_size_MHz": 29.5, "highest_NQR_line_MHz": 4.9}}}, "ground_state": {"method": "r²SCAN", "program": "our DFT code", "energy_above_hull_meV_per_atom": 35, "magnetic_order": "none"}, "notes_on_the_results": {"notes": ["By Löwdin's projections in our DFT code, Pt's d orbitals hold 9.01 electrons, and dxy + dx²−y² − (dxz + dyz)/2 − dz² is −0.05, with z along the axis of Vzz. These counts move charge from anions to cations, so they compare only between sites with like neighbours, and to about 0.03 electron. A positive imbalance makes Vzz more positive, but uneven p orbitals, which aren't counted, often outweigh it.", "The gradient at Pd and Pt is what is left of large parts that cancel. In our repeats of gradients over 0.3 × 10²¹ V/m² that passed our other checks, our DFT code's and VASP's sizes differed by over a quarter at 3 of 36 sites of Pd.", "At Sr, Pd and Ge, a coarser mesh of k-points may change the gradient by up to a quarter, or by 0.04 × 10²¹ V/m² where it is small.", "The remaining notes are on the crystal's structure and ground state.", "The crystal lies 35 meV per atom above another structure of this formula, one built by analogy with a form of LaPdPtGe₂, in space group P4/nmm."]}, "run_times": {"this_property": ["Our DFT code, r²SCAN single point with electric field gradients (5 atoms, 4,000 k-points): 70 s on 4 vCPUs (Intel Xeon).", "Our DFT code, r²SCAN single point with electric field gradients on a coarser k-mesh as a check (5 atoms, 2,025 k-points): 14 s on 4 vCPUs (Intel Xeon).", "Our DFT code, r²SCAN single point (5 atoms, 864 k-points): 17 s on 4 vCPUs (AMD EPYC).", "Together these used 6.7 vCPU-minutes."]}}